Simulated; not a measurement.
{"material": "amorphous SiO₂/largely crystalline HfO₂ with an oxide layer of 75% Zr and 25% Y", "family": "dipole layers between amorphous silica and largely crystalline hafnia", "design": {"dopant": "Y", "codopant": "Zr", "share": 75}, "added_cations_1e14_per_cm2": {"Y": 1.81, "Zr": 5.44}, "method": "Learned potentials made this structure. NEP89 quenched the two films, and PET-MAD relaxed them, and then, with every mass set to 25 u, melted the middle of the stack at 5000 K, held it at 3200 K for 4.5 ps, cooled it to 1400 K in 9 ps and then to 100 K, and relaxed it. r²SCAN at 500 eV (PAW, Γ point, dipole correction) then relaxed it for up to 12 steps, towards 0.12 eV/Å. Atoms tagged 0 stayed where the potentials put them, and those tagged 2 moved as one body. The undoped stacks' and crystalline oxides' values were calculated beforehand in the DFT code, with the same PAW files. A threshold shift is the vacuum step of a blank, which is the same stack with a layer of HfO₂, less this stack's.", "check_against_measurements": "This method missed its check: for six elements, differences between mean shifts were 0.32 V off, where 0.25 was allowed and predicting no change gives 0.44. That supports a large change's direction, and not its size. The other quantities are unchecked. Measured with Y alone, in other stacks: −0.14 V for 0.1 nm of its oxide, and −0.22 V for 0.7 nm (Zheng et al., IEEE Transactions on Electron Devices, 2022). No measured shift was compared for Zr.", "limits": "There is no silicon channel, gate metal or fixed charge, and the layer was put at the interface by hand. The potentials have no explicit long-range electrostatics. PET-MAD's energies favour large dipoles more than r²SCAN's do, so it probably exaggerates differences between layers. The slab's free faces can set its gap. The melt's height is fixed by an assumed volume for each oxide, which the added thickness mostly repeats.", "note": "This is one small glass. Its step scatters from glass to glass by 0.6 to 1.2 V, depending on the layer, so only the mean of many is a prediction. A state's shares are as the DFT code divides it among the atoms, and another division would give other shares.", "zero_of_the_shifts": "The blank only adds HfO₂ to HfO₂, which should shift nothing, yet its vacuum step lies 0.26 ± 0.05 V from that of the stack with no layer, for an unknown cause. So the zero of these shifts is unsure by about that much, and those from the blank were mostly more negative than the measured ones. This layer's mean shift is negative from the blank and positive from the stack with no layer, so the calculation doesn't show which way it moves a threshold.", "threshold_shift_of_all_cells_V": {"mean": -0.12, "standard_error": 0.061, "cells": 127, "mean_from_the_stack_with_no_layer": 0.141}, "r2SCAN": {"vacuum_step_hafnia_less_silica_eV": -1.544, "slab_gap_eV": 4.081, "highest_filled_state_shares": {"Si": 0.0, "O": 0.95, "Hf": 0.02, "Y": 0.0, "Zr": 0.03}, "lowest_empty_state_shares": {"Si": 0.0, "O": 0.39, "Hf": 0.6, "Y": 0.0, "Zr": 0.02}, "threshold_shift_V": -0.297, "largest_force_left_eV_per_angstrom": 0.068, "dopants": {"Y": {"effective_coordination_number": 5.63, "oxygen_bond_angstrom": 2.28, "share_of_its_oxygens_on_Si": 0.31, "share_of_its_oxygens_on_Hf": 0.69}, "Zr": {"effective_coordination_number": 5.15, "oxygen_bond_angstrom": 2.084, "share_of_its_oxygens_on_Si": 0.23, "share_of_its_oxygens_on_Hf": 0.69}}, "Si_O_Si_bridges": 43, "oxygens_on_one_Si": 10, "O_O_bonds": 0}, "structure_from_the_learned_potentials": {"cell_angstrom": [10.5, 10.5, 29.0], "elements": "Si O O O O Si Si O O O Si O Si O O Si Si O Si Si O O O O O O O Si O O Si O O O O O O O Si O Si Si O O Si O Si O O O O Si O O O O Si O O O Si O O Si O O Si O O Si Si Si O O O O Hf O O Hf Hf O O O O O Hf O O O O O Hf O O O Hf O O O O O O Hf O O Hf Hf Hf O O O O O Hf O O Hf Hf Hf O O Hf O O Hf O O O O Hf Hf O O Hf O Hf O Hf Hf O Hf Hf O Y O O O Zr Zr O O O Y O O O Zr Zr Zr O O O O Zr O O", "tags": "11111010010010001101010101001101001111001001101010010010000111100101101111211121121112111212112221221111212212122111111222222121212211222212222211111111111111111111111", "positions_angstrom": [[1.688, 1.697, 16.685], [7.118, 7.486, 12.716], [2.768, 8.482, 10.36], [5.877, 9.729, 12.121], [0.143, 2.241, 16.644], [1.683, 9.349, 5.794], [9.254, 6.749, 9.558], [3.358, 4.165, 8.39], [4.925, 0.256, 5.552], [8.61, 7.874, 10.578], [9.61, 0.079, 5.978], [5.833, 0.377, 8.018], [3.283, 1.762, 11.169], [0.012, 7.313, 8.67], [5.95, 8.423, 5.222], [5.747, 9.278, 8.288], [8.126, 2.044, 9.906], [4.855, 5.306, 15.53], [7.364, 8.308, 6.066], [6.18, 2.826, 12.007], [2.105, 6.207, 7.638], [1.287, 6.216, 12.706], [8.967, 1.576, 5.8], [8.425, 9.769, 12.444], [4.511, 8.769, 7.343], [5.375, 8.689, 9.727], [7.072, 8.589, 7.65], [4.584, 9.181, 5.749], [9.612, 2.224, 10.56], [3.079, 0.207, 11.728], [1.116, 0.447, 8.099], [4.567, 2.446, 11.893], [8.209, 4.13, 6.491], [3.106, 8.949, 5.071], [7.004, 7.228, 15.645], [4.654, 7.385, 11.816], [6.986, 3.044, 10.586], [7.55, 0.548, 10.324], [8.014, 2.541, 6.722], [8.266, 6.064, 8.391], [8.538, 8.083, 12.211], [0.682, 6.831, 7.266], [0.907, 7.991, 6.188], [1.791, 2.348, 11.319], [7.176, 0.153, 11.852], [1.533, 2.036, 8.084], [0.21, 2.42, 11.781], [8.243, 2.182, 8.294], [1.735, 5.182, 10.237], [2.145, 10.183, 7.106], [6.48, 2.259, 6.315], [1.936, 9.744, 10.891], [10.131, 0.107, 7.536], [10.202, 5.732, 6.61], [6.344, 4.014, 13.061], [7.892, 6.78, 5.897], [8.597, 5.654, 6.841], [3.987, 2.076, 7.124], [8.492, 9.428, 5.659], [9.818, 5.744, 10.688], [0.682, 5.332, 11.507], [3.947, 6.388, 9.462], [0.168, 3.965, 12.229], [5.31, 1.259, 6.756], [0.48, 10.253, 5.1], [3.654, 1.803, 9.614], [3.064, 2.584, 8.322], [1.337, 10.494, 9.605], [6.919, 1.511, 12.672], [2.675, 5.5, 8.957], [4.184, 7.723, 10.308], [5.674, 8.217, 12.742], [1.827, 0.531, 17.915], [5.445, 2.82, 17.931], [1.888, 9.368, 22.115], [0.08, 8.016, 19.618], [7.182, 9.454, 18.554], [7.35, 4.695, 16.445], [8.886, 9.368, 22.114], [10.359, 9.967, 13.589], [1.795, 6.861, 19.741], [3.638, 9.042, 23.928], [3.628, 5.441, 20.239], [2.338, 3.022, 17.41], [0.176, 0.359, 20.324], [1.883, 1.396, 21.914], [5.58, 1.125, 16.569], [0.13, 5.605, 20.336], [1.865, 5.357, 18.307], [5.387, 4.116, 22.114], [5.316, 5.426, 18.296], [8.888, 4.12, 22.117], [5.39, 6.85, 19.792], [7.094, 8.003, 20.011], [3.636, 1.349, 23.868], [0.136, 6.601, 23.878], [3.638, 10.481, 22.397], [0.277, 2.791, 19.529], [7.137, 6.6, 23.873], [1.888, 4.12, 22.112], [2.08, 8.247, 18.074], [7.241, 0.241, 20.23], [3.492, 0.187, 20.18], [5.424, 1.702, 19.874], [0.14, 3.79, 23.927], [10.363, 7.595, 15.986], [5.386, 7.896, 23.504], [0.136, 10.483, 22.398], [7.14, 4.214, 18.449], [7.136, 3.79, 23.929], [9.01, 0.191, 18.307], [0.136, 9.044, 23.927], [8.884, 1.396, 21.917], [0.718, 9.461, 11.824], [3.626, 4.272, 18.53], [8.663, 2.801, 18.042], [3.6, 2.752, 19.855], [9.0, 1.625, 19.8], [8.956, 6.833, 19.828], [8.886, 7.896, 23.504], [8.888, 6.647, 21.92], [3.638, 6.6, 23.876], [5.386, 2.644, 23.503], [5.384, 1.395, 21.917], [0.136, 1.35, 23.87], [1.797, 1.509, 19.844], [7.135, 9.041, 23.928], [3.684, 7.968, 19.972], [5.384, 6.643, 21.92], [7.117, 2.775, 19.998], [8.887, 2.645, 23.503], [1.886, 7.897, 23.508], [4.193, 10.087, 16.375], [7.128, 5.459, 20.184], [0.137, 5.235, 22.405], [5.388, 9.366, 22.112], [3.638, 5.234, 22.402], [7.138, 1.349, 23.874], [8.772, 1.253, 16.496], [7.137, 5.232, 22.402], [1.886, 6.647, 21.923], [1.887, 2.645, 23.5], [7.138, 10.483, 22.4], [3.637, 3.791, 23.928], [0.102, 9.087, 17.584], [5.354, 8.143, 17.975], [1.595, 9.117, 14.256], [10.398, 1.372, 12.956], [8.654, 6.451, 16.406], [3.64, 9.412, 18.455], [5.422, 0.245, 18.513], [2.942, 7.107, 15.482], [7.15, 10.357, 16.657], [3.427, 10.332, 14.345], [9.829, 10.371, 15.536], [4.978, 8.465, 14.176], [8.561, 7.97, 17.936], [5.015, 7.227, 15.913], [6.03, 3.812, 15.026], [1.262, 7.118, 14.566], [2.127, 1.196, 15.268], [9.689, 7.889, 13.31], [4.77, 2.16, 15.075], [10.249, 5.034, 16.06], [0.159, 4.131, 17.716], [8.955, 5.428, 18.307], [7.235, 2.178, 15.685]]}, "structure_after_r2SCAN": {"cell_angstrom": [10.5, 10.5, 29.0], "elements": "Si O O O O Si Si O O O Si O Si O O Si Si O Si Si O O O O O O O Si O O Si O O O O O O O Si O Si Si O O Si O Si O O O O Si O O O O Si O O O Si O O Si O O Si O O Si Si Si O O O O Hf O O Hf Hf O O O O O Hf O O O O O Hf O O O Hf O O O O O O Hf O O Hf Hf Hf O O O O O Hf O O Hf Hf Hf O O Hf O O Hf O O O O Hf Hf O O Hf O Hf O Hf Hf O Hf Hf O Y O O O Zr Zr O O O Y O O O Zr Zr Zr O O O O Zr O O", "tags": "11111010010010001101010101001101001111001001101010010010000111100101101111211121121112111212112221221111212212122111111222222121212211222212222211111111111111111111111", "positions_angstrom": [[1.518, 1.479, 16.453], [7.094, 7.449, 12.634], [2.763, 8.461, 10.243], [5.845, 9.714, 12.19], [-0.03, 2.01, 16.461], [1.683, 9.349, 5.794], [9.241, 6.752, 9.534], [3.358, 4.165, 8.39], [4.925, 0.256, 5.552], [8.595, 7.883, 10.526], [9.61, 0.079, 5.978], [5.833, 0.377, 8.018], [3.248, 1.705, 11.138], [0.012, 7.313, 8.67], [5.95, 8.423, 5.222], [5.747, 9.278, 8.288], [8.096, 1.991, 9.885], [4.593, 4.908, 15.527], [7.364, 8.308, 6.066], [6.139, 2.783, 11.932], [2.105, 6.207, 7.638], [1.28, 6.144, 12.592], [8.967, 1.576, 5.8], [8.406, 9.734, 12.415], [4.511, 8.769, 7.343], [5.385, 8.686, 9.73], [7.072, 8.589, 7.65], [4.584, 9.181, 5.749], [9.582, 2.16, 10.527], [3.044, 0.143, 11.675], [1.116, 0.447, 8.099], [4.54, 2.369, 11.855], [8.209, 4.13, 6.491], [3.106, 8.949, 5.071], [6.852, 6.843, 15.41], [4.604, 7.394, 11.798], [6.948, 3.004, 10.524], [7.508, 0.494, 10.3], [8.014, 2.541, 6.722], [8.266, 6.064, 8.391], [8.517, 8.055, 12.156], [0.682, 6.831, 7.266], [0.907, 7.991, 6.188], [1.769, 2.308, 11.31], [7.15, 0.116, 11.839], [1.533, 2.036, 8.084], [0.177, 2.366, 11.74], [8.243, 2.182, 8.294], [1.685, 5.128, 10.174], [2.145, 10.183, 7.106], [6.48, 2.259, 6.315], [1.914, 9.681, 10.829], [10.131, 0.107, 7.536], [10.202, 5.732, 6.61], [6.247, 3.972, 12.997], [7.892, 6.78, 5.897], [8.597, 5.654, 6.841], [3.987, 2.076, 7.124], [8.492, 9.428, 5.659], [9.767, 5.713, 10.65], [0.628, 5.262, 11.427], [3.963, 6.356, 9.469], [0.109, 3.913, 12.169], [5.31, 1.259, 6.756], [0.48, 10.253, 5.1], [3.639, 1.762, 9.593], [3.064, 2.584, 8.322], [1.299, 10.494, 9.602], [6.924, 1.503, 12.615], [2.675, 5.5, 8.957], [4.186, 7.714, 10.276], [5.652, 8.167, 12.75], [1.665, 0.336, 17.696], [5.273, 2.606, 17.7], [1.736, 9.168, 21.889], [-0.081, 7.794, 19.413], [7.042, 9.214, 18.361], [7.191, 4.416, 16.267], [8.734, 9.168, 21.888], [10.386, 9.901, 13.515], [1.652, 6.65, 19.518], [3.486, 8.842, 23.702], [3.482, 5.23, 19.99], [2.185, 2.821, 17.13], [0.021, 0.147, 20.099], [1.731, 1.195, 21.688], [5.447, 0.876, 16.416], [-0.014, 5.387, 20.102], [1.718, 5.146, 18.074], [5.235, 3.916, 21.888], [5.187, 5.239, 18.072], [8.736, 3.92, 21.891], [5.228, 6.639, 19.58], [6.937, 7.782, 19.808], [3.484, 1.149, 23.642], [-0.016, 6.401, 23.652], [3.486, 10.28, 22.171], [0.117, 2.575, 19.311], [6.985, 6.4, 23.647], [1.736, 3.919, 21.886], [1.924, 8.037, 17.888], [7.126, 0.016, 20.026], [3.335, -0.001, 19.957], [5.221, 1.501, 19.661], [-0.012, 3.59, 23.701], [10.28, 7.314, 15.852], [5.235, 7.695, 23.278], [-0.016, 10.282, 22.172], [6.992, 3.979, 18.261], [6.984, 3.59, 23.703], [8.854, -0.061, 18.107], [-0.016, 8.843, 23.701], [8.733, 1.196, 21.691], [0.707, 9.339, 11.751], [3.481, 4.077, 18.239], [8.478, 2.534, 17.86], [3.416, 2.56, 19.581], [8.827, 1.378, 19.595], [8.805, 6.601, 19.6], [8.734, 7.696, 23.278], [8.736, 6.447, 21.694], [3.486, 6.399, 23.65], [5.234, 2.444, 23.277], [5.232, 1.195, 21.691], [-0.016, 1.149, 23.644], [1.631, 1.307, 19.624], [6.983, 8.841, 23.702], [3.542, 7.77, 19.772], [5.233, 6.443, 21.694], [6.916, 2.553, 19.799], [8.735, 2.444, 23.277], [1.734, 7.697, 23.281], [3.98, 9.944, 16.271], [6.988, 5.243, 19.971], [-0.015, 5.034, 22.178], [5.236, 9.166, 21.885], [3.486, 5.033, 22.176], [6.986, 1.148, 23.648], [8.617, 1.02, 16.328], [6.986, 5.032, 22.176], [1.734, 6.447, 21.697], [1.735, 2.444, 23.273], [6.986, 10.282, 22.174], [3.485, 3.59, 23.701], [-0.057, 8.858, 17.391], [5.196, 7.917, 17.756], [1.586, 8.973, 14.166], [10.367, 1.306, 12.9], [8.537, 6.176, 16.186], [3.475, 9.212, 18.241], [5.301, 0.005, 18.354], [2.89, 6.885, 15.359], [6.994, 10.096, 16.462], [3.433, 10.267, 14.19], [9.707, 10.125, 15.42], [4.935, 8.322, 14.18], [8.398, 7.717, 17.714], [4.89, 6.882, 15.815], [5.863, 3.558, 14.911], [1.21, 7.014, 14.42], [1.902, 0.986, 15.013], [9.673, 7.82, 13.234], [4.643, 1.759, 14.82], [10.048, 4.737, 15.858], [0.029, 3.896, 17.517], [8.808, 5.173, 18.097], [7.072, 1.932, 15.528]]}, "run_times": ["melt and quench of 2 cells with the learned potential PET-MAD, 64 runs (167 atoms): 2,131 to 6,857 s each on 4 vCPUs (AMD EPYC, Intel Xeon).", "r²SCAN relaxation, 127 runs (167 atoms): 118 to 1,053 s each on 16 vCPUs (AMD EPYC, Intel Xeon).", "HSE06 single point, 4 runs (167 atoms): 379 to 1,100 s each on 16 vCPUs (AMD EPYC)."]}